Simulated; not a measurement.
{"formula": "NaTlZn2F6", "space_group": "P4/mmm", "property": "spin–orbit splittings at the band edges", "method": {"name": "r²SCAN with spin–orbit coupling", "program": "dft", "known_error": "In our tests on 11 semiconductors with no atom heavier than tellurium, r²SCAN's split-off energies were typically 5% under the measured ones (in Carrier and Wei, arXiv:cond-mat/0403409), while its gaps are usually too narrow, and its spin splittings have had only one test against measurement (Sakano et al., arXiv:1205.3005)."}, "notes": ["The bands, and so the gap, were made self-consistent with spin–orbit coupling, with no atom moved.", "The crystal has an inversion, which with time reversal keeps every level twofold, so no band's spins are split.", "The remaining notes are on the crystal's structure and ground state.", "Without spin–orbit coupling, the gap in r²SCAN of a halide of Tl or Pb is typically about 10% too narrow."], "structure": {"cell": {"a": 4.047, "c": 8.088}, "sites": [["Na", "1a", 0, 0, 0], ["Tl", "1b", 0, 0, 0.5], ["Zn", "2h", 0.5, 0.5, 0.2445], ["F", "1c", 0.5, 0.5, 0], ["F", "1d", 0.5, 0.5, 0.5], ["F", "4i", 0, 0.5, 0.2341]], "relaxed_in": "r²SCAN", "starting_structure": "a calculated one, made by putting other elements into a structure from the Materials Project or the Crystallography Open Database and relaxing it with the learned potential PET-OMat"}, "values": {"r²SCAN_gap_without_the_coupling_eV": 4.45, "r²SCAN_gap_with_the_coupling_eV": 4.37, "valence_top_at": "R", "conduction_bottom_at": "Z", "valence_spin_splitting_meV": 0, "valence_spin_splitting_coefficient_α_eV_Å": 0, "conduction_spin_splitting_meV": 0, "conduction_spin_splitting_coefficient_α_eV_Å": 0}, "ground_state": {"method": "r²SCAN", "program": "dft", "energy_above_hull_meV_per_atom": 36, "magnetic_order": "none"}, "notes_on_the_results": {"notes": ["Without the coupling, neither edge is a threefold level that lies clear of the other bands, so no split-off energy is given."]}, "run_times": {"this_property": ["r²SCAN+SOC single point with band energies (10 atoms, 64 k-points, with a search for the band edges over many further k-points): 4 s on 16 vCPUs (AMD EPYC)."]}}